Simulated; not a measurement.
{"property": "capture of carriers at a defect's level", "host": "β-Ga₂O₃", "formula": "Ga2O3", "space_group": "C2/m", "defect": "Sn on a site of Ga next to a vacancy of Ga", "symbol": "Sn_Ga–v_Ga", "level": "(0/-1)", "lies_on": "site 1 of Ga's 2 kinds (4 O at a mean 1.84 Å in the crystal) and site 1 of Ga's 2 kinds (4 O at a mean 1.84 Å in the crystal)", "series": ["Capture at the levels of Sn_Ga–v_Ga in β-Ga₂O₃", "Capture at the (0/-1) level of Sn_Ga in β-Ga₂O₃, alone and with a neighbouring defect", "Capture at the (0/-1) level of v_Ga in β-Ga₂O₃, alone and with a neighbouring defect"], "method": "Every value is calculated by DFT, and not measured, in our plane-wave PAW DFT code. Each is under its method's name: the screened hybrid HSE06; DD-r²SCAN, which is r²SCAN with a share of 1/ε∞ = 0.265 of unscreened exact exchange; the middle-range hybrid HISS; or plain r²SCAN, whose gap is too narrow. The cell has 170 sites, on r²SCAN's lattice, with one mean-value k-point and smooth cutoffs centred on 510 eV (HSE06 and HISS) and 540 eV (DD-r²SCAN and r²SCAN). Each charge's start came from a search of many sites, shapes and spins in r²SCAN and HSE06, on an earlier build. HSE06 relaxed those starts. To find two states that a downhill path joins, one charge's structure is then given the other charge and relaxed. Each method relaxed both states at those spins, and followed each along the line through the minima, with closed shells kept unpolarised. Lower electronic states were searched for at both minima's structures, and not at the other points. The points take a looser SCF tolerance than the default, which moved a test's energy by under 0.2 meV. Where the carrier leaves its orbital on the defect, the difference of the two curves is extended as a straight line. Levels have Kumagai and Oba's correction (Phys. Rev. B 89, 195205), and count from that method's own band edges. The ions beyond the cell are added, as a second vibration that a point charge displaces, to the relaxation energies, Huang–Rhys factors, light, barriers and cross-sections. Cross-sections follow Alkauskas, Yan and Van de Walle (Phys. Rev. B 90, 075202), on each method's anharmonic curves. All take HSE06's electron–phonon coupling with the bands within 26 meV of the edge, uncorrected for the cell's charge, and a point charge's Sommerfeld factor at HSE06's harmonic mean mass. That analysis is by our own code. There is no spin–orbit coupling, dispersion term, vibrational entropy or narrowing of the gap by vibrations.", "lab_check": {"result": "This kind missed most of the marks that were set before it was compared with measurements. Only its levels passed. The figures are HSE06's, mostly for Si, Ge and GaN, and no gate oxide or silicon nitride was checked.", "levels": "Passed in HSE06 and DD-r²SCAN, and missed in the other two. 55 of 57 were found, and missed by 0.13 eV on average (10% of the gap), and by up to 0.67. DD-r²SCAN's missed by 0.13, HISS's by 0.18 and r²SCAN's by 0.28. Differences within a host missed by 0.14 eV, which is 90% of their mean size, though those over 0.2 eV had the right sign in 93% of pairs. The only three in oxides (Ga₂O₃ and ZnO) were all about 0.4 eV too shallow (34 to 71% of their depth). HSE06's gaps of GaN and AlN are 8% too narrow, and the other hybrids' 5 to 16% too wide. Oxides' gaps may be further off.", "relaxation_energies": "Missed. 20 were too large by 0.17 eV on average (53% of the measured mean), as an offset and not a factor, and the other hybrids' were larger still. In GaN about 0.07 eV of that comes from how the measured ones are defined. Changes within a host were good to 28%, and those over 0.1 eV had the right sign in 96% of pairs. Ten phonon energies were 37% too low, largely as they leave out the ions beyond the cell.", "light": "Missed. All 16 energies were too low, by 0.45 eV on average (17%; DD-r²SCAN's missed by 12% and HISS's by 11%) and by up to 1.3 in ZnO, though changes over 0.2 eV within a host all had the right sign. Ten widths in GaN were within 11% on average, but their order was unreliable.", "cross_sections": "Missed badly. 30 of 44 got a value. The 16 that release under three times their relaxation energy were off by a median factor of 10, and by up to 10⁵. The other 14 were off by a median factor of about 6,000, and by up to 10¹⁰ or more, nearly all too low, as were all 7 at attractive centres.", "barriers": "Missed. The cross-sections' own had a value for only 11, which missed by 0.02 eV on average, or as much as their size. Of the 16 classical barriers on the curves, 8 were under 0.1 eV, and the rest were 0.12 to 2.3 eV. So a high barrier or a small cross-section here doesn't show that the real capture is slow."}, "known_error": "A random sample, of 69 levels of 25 defects, was repeated in HSE06 in a cell about twice as large, at one k-point. In gaps over 2 eV the levels moved by 0.3% of the gap on average, the relaxation energies by 1.5% of their mean and the barriers by 5% of theirs. In narrower gaps those were 1.3%, 7% and 27%, the last mostly in a few cases. Cross-sections typically moved under twofold, but at worst by over 10⁵ (in Ge). By the later, fuller set of those repeats, about one in nine distances between the minima, and one in seven Huang–Rhys factors, moved by 10% or more. Searching 26 crossings in all coordinates changed their barriers by about 20% of their mean, and lowered 5 by over 0.1 eV. In a small cell, VASP's HSE06 repeated 172 sums of the two relaxation energies to 0.3% of their mean in the wider gaps, and to 0.5% in the narrower. In one more it ended in another electronic state, and was 55% higher. A barrier that rests on an extended curve is rough. Searching 61 defects again, with three times the random moves, found a lower state at 7 of their 183 stable charges (4%).", "definitions": "Q is the mass-weighted distance along the straight line from the higher charge's minimum (x = 0) to the lower's (x = 1). A charge's relaxation energy is its energy at the other's structure above its own minimum. Its phonon energy is from the cell's curvature along Q about that minimum, and its Huang–Rhys factor counts the phonons in its relaxation. A barrier on the curves is the least classical energy at which the two states meet, with the carrier at its band's edge. Tunnelling or a crossing off the line can make a real activation energy far lower, and a repulsive centre's field adds to it. Marcus's is (released − λ)²/4λ, for the mean relaxation energy λ, where the two are within twofold. A capture is inverted if it releases more than the final charge's relaxation energy. Light's energies are vertical ones, between the level and that band's edge. They're given where they lie in the gap and both charges keep the carrier on the defect, and don't show that it glows. A width is at half height, for a Gaussian. It takes one vibration along the line for all those in the cell, and so is narrower than they would give wherever soft and stiff ones both take part. A cross-section is for direct capture by many phonons alone, into one final structure, and is the coefficient over √(3kT/m), with the density-of-states mass. It leaves out capture through excited or hydrogen-like states, other vibrations, Auger capture and light, so a real one can be far larger. The carrier is taken to be in its band, though many oxides trap holes by themselves. A host's atom between the sites, with an empty site beside it, has sometimes just swung aside by about 1 Å, with its bonds whole. A small v is a vacancy.", "notes_with_values_in_HSE06_unless_they_name_another_method": ["In this host HSE06 traps a hole with no defect, about 0.24 eV from its band's edge. So a defect binds one only by as much as its level is deeper than that.", "Some of these results are doubtful; see the notes after them."], "band_gap_eV": {"HSE06": 4.21, "DD-r²SCAN": 5.54, "HISS": 5.39, "r²SCAN": 3.02}, "level_above_valence_band_eV": {"HSE06": 1.92, "DD-r²SCAN": 2.77, "HISS": 2.61, "r²SCAN": 1.05}, "distance_between_the_minima_u½Å": {"HSE06": 2.59, "DD-r²SCAN": 2.61, "HISS": 2.69, "r²SCAN": 2.47}, "longest_move_of_an_atom_Å": {"HSE06": 0.21, "DD-r²SCAN": 0.21, "HISS": 0.22, "r²SCAN": 0.19}, "part_of_each_relaxation_energy_from_ions_beyond_the_cell_eV": 0.3, "states": [{"charge": 0, "net_spin_μB": 2, "structure_in_HSE06": "One Sn lies between the sites, with 6 O at 2.03 to 2.06 Å. A 4-fold site of Ga is empty, 1.80 Å from the Sn. A 4-fold site of Ga is empty, 1.80 Å from the Sn. The two empty sites are 3.61 Å apart.", "relaxation_is_a_rough_one_from_an_extended_curve_in": "r²SCAN", "relaxation_energy_eV": {"HSE06": 1.27, "DD-r²SCAN": 1.37, "HISS": 1.43, "r²SCAN": 0.99}, "phonon_energy_meV": {"HSE06": 35, "DD-r²SCAN": 36, "HISS": 36, "r²SCAN": 33}, "Huang_Rhys_factor": {"HSE06": 32.0, "DD-r²SCAN": 34.0, "HISS": 35.0, "r²SCAN": 25.0}}, {"charge": -1, "net_spin_μB": 1, "structure_in_HSE06": "One Sn lies between the sites, with 6 O at 2.02 to 2.06 Å. A 4-fold site of Ga is empty, 1.78 Å from the Sn. A 4-fold site of Ga is empty, 1.83 Å from the Sn. The two empty sites are 3.61 Å apart.", "relaxation_energy_eV": {"HSE06": 1.26, "DD-r²SCAN": 1.39, "HISS": 1.44, "r²SCAN": 0.82}, "phonon_energy_meV": {"HSE06": 38, "DD-r²SCAN": 39, "HISS": 39, "r²SCAN": 36}, "Huang_Rhys_factor": {"HSE06": 29.0, "DD-r²SCAN": 32.0, "HISS": 33.0, "r²SCAN": 18.0}}], "electron_capture": {"reaction": "Sn_Ga–v_Ga(0) + e⁻ → Sn_Ga–v_Ga(-1)", "centre": "neutral", "energy_released_eV": {"HSE06": 2.29, "DD-r²SCAN": 2.77, "HISS": 2.78, "r²SCAN": 1.97}, "barrier_rests_on_an_extended_curve_in": "HSE06, DD-r²SCAN and HISS", "Marcus's_barrier_eV": {"HSE06": 0.21, "DD-r²SCAN": 0.35, "HISS": 0.32, "r²SCAN": 0.31}, "emitted_light_eV": {"HSE06": 1.02, "DD-r²SCAN": 1.38, "HISS": 1.34, "r²SCAN": 1.15}, "its_width_at_0_K_eV": {"DD-r²SCAN": 0.58, "HISS": 0.59, "r²SCAN": 0.41}, "absorbed_light_that_frees_the_carrier_eV": {"HSE06": 3.56, "DD-r²SCAN": 4.14, "HISS": 4.21}, "direct_multiphonon_cross_section_at_300_K_cm²": {"HSE06": 3.7e-18, "DD-r²SCAN": 4.2e-20, "HISS": 8.7e-20, "r²SCAN": 1.7e-21}, "its_range_among_the_hybrids_in_decades": 1.9, "in_HSE06": {"coupling_eV_per_u½Å": 0.0065, "coupling_taken_at": "Sn_Ga–v_Ga(-1)", "Sommerfeld_factor_at_300_K": 1.0, "coefficient_at_300_K_cm³_per_s": 8.4e-11, "cross_section_cm²": {"150 K": 1.7e-18, "450 K": 7.9e-18}, "its_activation_energy_near_300_K_eV": 0.04}}, "hole_capture": {"reaction": "Sn_Ga–v_Ga(-1) + h⁺ → Sn_Ga–v_Ga(0)", "centre": "attractive", "energy_released_eV": {"HSE06": 1.92, "DD-r²SCAN": 2.77, "HISS": 2.61, "r²SCAN": 1.05}, "barrier_rests_on_an_extended_curve_in": "HSE06, DD-r²SCAN, HISS and r²SCAN", "barrier_on_the_curves_eV": {"r²SCAN": 0.0}, "Marcus's_barrier_eV": {"HSE06": 0.08, "DD-r²SCAN": 0.35, "HISS": 0.24, "r²SCAN": 0.01}, "emitted_light_eV": {"HSE06": 0.65, "DD-r²SCAN": 1.4, "HISS": 1.18}, "its_width_at_0_K_eV": {"DD-r²SCAN": 0.58, "HISS": 0.59}, "absorbed_light_that_frees_the_carrier_eV": {"HSE06": 3.18, "DD-r²SCAN": 4.16, "HISS": 4.05, "r²SCAN": 1.87}, "doubts_on_the_cross_section": "An attractive centre often captures much faster through its hydrogen-like states.", "direct_multiphonon_cross_section_at_300_K_cm²": {"HSE06": 2.5e-15, "DD-r²SCAN": 5.1e-18, "HISS": 7e-17}, "its_range_among_the_hybrids_in_decades": 2.7, "in_HSE06": {"coupling_eV_per_u½Å": 0.032, "coupling_taken_at": "Sn_Ga–v_Ga(-1)", "Sommerfeld_factor_at_300_K": 28.0, "coefficient_at_300_K_cm³_per_s": 1.5e-08, "cross_section_cm²": {"150 K": 2.5e-15, "450 K": 3e-15}, "its_activation_energy_near_300_K_eV": 0.01}}, "agreement_between_methods": {"the_level_lies": {"in the gap's lower half": "HSE06, HISS and r²SCAN", "in the gap's upper half": "DD-r²SCAN"}, "the_lower_barrier_on_the_curves_is": {"the hole's": "HSE06, HISS and r²SCAN", "neither, within 0.05 eV or both too high": "DD-r²SCAN"}, "the_electron's_capture_is": {"inverted": "HSE06, DD-r²SCAN, HISS and r²SCAN"}, "the_hole's_capture_is": {"inverted": "HSE06, DD-r²SCAN, HISS and r²SCAN"}, "range_of_λ_among_the_hybrids_as_percent_of_its_mean": 12}, "atoms_in_HSE06": {"orbital_that_takes_the_carrier": "By Löwdin's projections at x = 0.5 and one k-point, which can make like atoms differ, it has 84% on O5 (mostly p), and 1% on the half of the atoms that is furthest from the defect.", "bonds_and_near_distances_that_change_most_Å_from_0_to_-1": ["Ga1–O10 2.052 → 2.290", "Ga1–O5 1.981 → 1.814", "O5–Ga3 1.982 → 1.822", "Ga3–O12 2.022 → 2.181", "Ga4–O9 2.114 → 2.017", "O5–O4 3.044 → 3.125", "O11–Ga2 2.052 → 1.987", "O5–O2 3.040 → 3.098", "O4–O2 2.956 → 3.012"], "shortest_distances_between_a_vacancy's_neighbours_Å": ["O–O 2.96 → 2.94 (3.04 in the perfect crystal)", "O–O 2.96 → 3.01 (3.04 in the perfect crystal)", "O–O 3.04 → 3.04 (2.95 in the perfect crystal)", "O–O 3.05 → 3.05 (2.95 in the perfect crystal)", "O–O 3.07 → 3.06 (2.96 in the perfect crystal)", "O–O 3.04 → 3.10 (2.95 in the perfect crystal)"], "columns": "atom | place at x = 0, in Å from the defect's middle | move to x = 1, in Å | moments at x = 0 and 1, in μB | Bader charges likewise", "about_those_places": "The cell is periodic, and some of these atoms lie nearer to each other, or to the defect's middle, by their images in the next cell than by these places."}, "curves_in_HSE06": {"columns": "x | Q in u½Å | the cell's energy in eV above its own minimum, of Sn_Ga–v_Ga(0) | of Sn_Ga–v_Ga(-1). Brackets mark a point that the curve leaves out, as one charge's electrons are changing their state there or before it, and a dash one that wasn't obtained.", "points": ["-1.55 | -4.02 | 2.638 | –", "-1.17 | -3.03 | 1.422 | –", "-0.78 | -2.02 | 0.610 | –", "-0.38 | -0.98 | 0.142 | (1.115)", "0.00 | 0.00 | 0.000 | (0.967)", "0.25 | 0.65 | 0.061 | 0.591", "0.50 | 1.30 | 0.242 | 0.270", "0.75 | 1.94 | 0.547 | 0.069", "1.00 | 2.59 | 0.972 | 0.000", "1.36 | 3.52 | (1.743) | 0.154", "1.70 | 4.40 | (2.359) | 0.619", "2.03 | 5.27 | – | 1.422", "2.37 | 6.13 | – | 2.626"]}, "host_crystal": {"primitive_cell_Å": ["0.0000 3.0398 0.0000", "-1.3888 0.0000 5.6410", "6.1283 -1.5199 0.0022"], "supercell_matrix": [[-2, -2, -1], [-4, 1, 0], [1, -1, -2]], "nearest_image_Å": 12.6, "means_over_directions_in_r²SCAN": {"optical_permittivity": 3.78, "static_permittivity": 11.0, "mean_longitudinal_optical_phonon_meV": 80}, "masses_of_one_band_and_valley_in_HSE06": {"electron": {"density_of_states": 0.27, "harmonic_mean": 0.27}, "hole": {"density_of_states": 3.7, "harmonic_mean": 3.6}}}, "notes_on_the_results": {"notes_with_values_in_HSE06_unless_they_name_another_method": ["In Sn_Ga–v_Ga(0), Sn has left its site.", "In Sn_Ga–v_Ga(-1), Sn has left its site.", "Sn_Ga–v_Ga(-1) is never the lowest charge (a negative U), by at least 0.16 eV: 0 and -2 are equal at 1.76 eV from the valence band's edge.", "In HSE06 the carrier changes its orbital on the defect between the minima. The curves keep to one orbital, so barriers beyond that change are less sure."]}, "run_times": ["HSE06 relaxation and search for lower electronic states in our DFT code, 3 runs (169 atoms): 33 to 54 s each on one H100.", "HSE06 in our DFT code: both charges' relaxations, the points of both curves, and the searches for lower electronic states (169 atoms): 280 s on one H100.", "HSE06 relaxation of the perfect supercell, and band edges in the primitive cell, in our DFT code (170 atoms): 19 s on one H200.", "HSE06 electron–phonon couplings with the band edges in our DFT code (169 atoms): 226 s on one H100.", "DD-r²SCAN in our DFT code: both charges' relaxations, the points of both curves, and the searches for lower electronic states (169 atoms): 479 s on one H100.", "DD-r²SCAN relaxation of the perfect supercell, and band edges in the primitive cell, in our DFT code (170 atoms): 17 s on one H200.", "HISS in our DFT code: both charges' relaxations, the points of both curves, and the searches for lower electronic states (169 atoms): 367 s on one H100.", "HISS relaxation of the perfect supercell, and band edges in the primitive cell, in our DFT code (170 atoms): 51 s on one H200.", "r²SCAN in our DFT code: both charges' relaxations, the points of both curves, and the searches for lower electronic states (169 atoms): 1,295 s on 32 vCPUs (Intel Xeon 6975P-C).", "r²SCAN relaxation of the perfect supercell, and band edges in the primitive cell, in our DFT code (170 atoms): 20 s on 32 vCPUs (AMD EPYC)."]}